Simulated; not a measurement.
{"formula": "Y3IrPt2Zn3", "space_group": "P-62m", "property": "orbital make-up of the electronic states", "method": {"name": "r²SCAN, with Löwdin's projections of the states", "program": "our DFT code", "known_error": "In our tests on 61 crystals, our DFT code and VASP agreed within 0.05 eV on a centre and 1 point on a share nine times in ten, but another choice of orbitals often changes a share by 10 to 60% of itself, and typically moves a centre by 0.1 eV, or by 0.3 for an early metal's d and 0.7 for a metal's p."}, "notes": ["Our DFT code projects the states on free atoms' orbitals, made orthogonal by Löwdin's method, and our own script averages over energy, so counts and shares are approximate.", "A shell's centre is the mean energy of the middle 80% of its filled states, over all its element's atoms, and its marks are the means around their 10% and 90% points. Its count includes its share of the bonds, so a formally empty shell has one too.", "In our tests against measurement (in arXiv:1505.05245 and arXiv:2007.11150), r²SCAN put the d states of Zn and Cd 1.6 to 3.2 eV too high.", "Energies are from the Fermi level, and states are counted down to −12 eV, or −17 for Y 4d and Zn 3d. A shell may have gaps between its marks, so its centre is a mean and needn't be a level. Weight in a distant band can pull a mark far out, and the centre too.", "Densities of states are of both spins, and are converged to about 5%, except beside narrow peaks and in dips. Those at the Fermi level are averaged over about 0.1 eV, so beside a steep edge they take in its tail.", "The rest of the states lies in shells that aren't named, such as most elements' outer s, or in no orbital, as between the atoms. Most metals' empty p shells aren't projected on, so their neighbours' counts and shares take in part of that weight.", "The d shell of Y is wide enough to take in part of the neighbours' states, so its weight in the filled states and at the Fermi level can be too high.", "These states are calculated without spin–orbit coupling, which would split Ir 5d and Pt 5d."], "structure": {"cell": {"a": 7.177, "c": 3.907}, "sites": [["Y", "3f", 0.4018, 0, 0], ["Ir", "1a", 0, 0, 0], ["Pt", "2d", "1/3", "2/3", 0.5], ["Zn", "3g", 0.7573, 0, 0.5]], "relaxed_in": "r²SCAN", "starting_structure": "a calculated one from the Open Quantum Materials Database"}, "values": {"filled_shells": {"Y 4d": {"electrons_per_atom": 2.2, "centre_eV": -2.89, "lower_mark_eV": -5.6, "upper_mark_eV": -0.4}, "Ir 5d": {"electrons_per_atom": 8.5, "centre_eV": -2.49, "lower_mark_eV": -4.5, "upper_mark_eV": -1.3}, "Pt 5d": {"electrons_per_atom": 9.1, "centre_eV": -3.63, "lower_mark_eV": -4.6, "upper_mark_eV": -2.6}, "Zn 3d": {"electrons_per_atom": 10.0, "centre_eV": -7.3, "lower_mark_eV": -7.5, "upper_mark_eV": -7.0}}, "states_at_the_fermi_level_per_eV_per_atom": 0.55, "mean_states_per_eV_per_atom_in_ranges_from_the_fermi_level": {"−1.5 to 0 eV": 0.44, "−0.3 to 0 eV": 0.46, "0 to 0.3 eV": 0.71, "0 to 1.5 eV": 0.62}, "shares_at_the_fermi_level_percent": {"Y 4d": 50, "Ir 5d": 7, "Pt 5d": 6, "the rest": 37}, "states_at_the_fermi_level_per_eV_per_atom_of_its_element": {"Y 4d": 0.81, "Ir 5d": 0.34, "Pt 5d": 0.14, "Zn 3d": 0.007}}, "ground_state": {"method": "r²SCAN", "program": "our DFT code", "energy_above_hull_meV_per_atom": 14, "magnetic_order": "none"}, "notes_on_the_results": {"notes": ["Within 1.5 eV of the Fermi level the density of states, per eV and atom and averaged over about 0.1 eV, is highest (0.78) at +0.90 eV. It stays above half of that from −0.58 to +1.48 eV. Within 1.5 eV of the Fermi level it is lowest (0.26) at −1.05 eV."]}, "run_times": {"this_property": ["Our DFT code, r²SCAN single point with density of states (9 atoms, 324 k-points, 2,057-point k-mesh for the density of states): 25 s on 16 vCPUs (AMD EPYC)."]}}